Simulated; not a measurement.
{"formula": "KAgCoBr4", "space_group": "I-4", "property": "effective masses", "method": {"name": "r²SCAN+U+rVV10 without spin–orbit coupling or phonons, as the bare bands' conductivity masses, averaged over each edge's carriers at 300 K", "program": "The DFT code and BoltzTraP2 26.3.1"}, "notes": ["A carrier's mass is the harmonic mean over directions.", "The distance to the next band is the least at one k-point, among the states within 0.1 eV of the edge.", "A density-of-states mass is that of one band with both spins which would hold as many carriers.", "The moments are held in their order, which a real crystal may have lost at 300 K. Another order, even of nearly the same energy, can halve or double a heavy mass.", "Values are capped at 50 mₑ. A heavier mass is only rough, and the interpolation's noise can make it far too light.", "These masses can depend strongly on the U, and with the same U two codes differed by a quarter in one of our tests. Real carriers in such a crystal may hop as small polarons, which are left out.", "Coordinates of k are in the reciprocal axes of the conventional cell.", "The remaining notes are on the crystal's structure and ground state.", "In our tests on five chlorides and bromides, the gap in r²SCAN with a U was up to 1.5 eV too narrow.", "r²SCAN+U+rVV10 can choose the wrong magnetic order, or give one to a crystal that really has none."], "caution": "Some of these results are doubtful; see the notes after them.", "structure": {"cell": {"a": 7.307, "c": 8.279}, "sites": [["K", "2a", 0, 0, 0], ["Ag", "2b", 0, 0, 0.5], ["Co", "2c", 0, 0.5, 0.25], ["Br", "8g", 0.1962, 0.2441, 0.3323]], "relaxed_in": "r²SCAN+U+rVV10 (U = 2.3 eV on Co)", "starting_structure": "a calculated one from the Alexandria database"}, "values": {"electron_mass_mₑ": 26, "electron_masses_by_direction_mₑ": {"in the ab plane": 18, "along c": "over 50"}, "electron_density_of_states_mass_mₑ": 19, "effective_density_of_conduction_states_at_300_K_per_cm3": 2.1e+21, "conduction_bottom_at": "zone-boundary point k = (0.5, 0, 0.5)", "distance_to_the_next_conduction_band_of_its_spin_eV": 0.0, "distance_to_the_conduction_bottom_of_the_other_spin_eV": 0.8, "hole_mass_mₑ": 2.8, "hole_masses_by_direction_mₑ": {"in the ab plane": 3.0, "along c": 2.5}, "hole_density_of_states_mass_mₑ": 2.0, "effective_density_of_valence_states_at_300_K_per_cm3": 7.4e+19, "valence_top_at": "zone-boundary point k = (0, 0, 1)", "distance_to_the_next_valence_band_of_its_spin_eV": 0.35, "distance_to_the_valence_top_of_the_other_spin_eV": 0.03}, "ground_state": {"method": "r²SCAN+U+rVV10", "program": "dft", "energy_above_hull_meV_per_atom": 72, "magnetic_order": "ferromagnetic", "kind_of_order_is_decided_in_this_method": false}, "notes_on_the_results": {"notes": ["Electrons, whose edge lies at the zone-boundary point k = (0.5, 0, 0.5): 17.5 mₑ in the ab plane and 320 along c, with a harmonic mean of 25.6. Their density-of-states mass, that of one band with both spins which would hold as many carriers as all their valleys do, is 19.0 mₑ. At the edge's own wavevector, the next band of its spin lies 0.09 eV higher. Among the states within 0.1 eV of the edge, that vertical distance falls to zero. The other spin's edge lies about 0.80 eV higher.", "HSE06 puts the valence top at Γ, so the holes' masses may differ from these.", "The remaining notes are on the crystal's structure and ground state.", "The crystal's relaxation moved far from the starting structure.", "The magnetic order is undecided, since the lowest states are too close to rank with confidence."], "on_the_method": {"known_error": "We have no test on magnets or on bands as narrow as its electrons', whose masses depend strongly on the functional and the U, and whose real carriers often hop as small polarons."}}, "run_times": {"this_property": ["r²SCAN+U+rVV10 single point with band energies, 5 runs (7 atoms, 192 k-points, spin-polarised): from 10 s (bands at 24 k-points) to 67 s (bands at 268 k-points) on 16 vCPUs, summing to 2.9 min.", "BoltzTraP2, band interpolation and Boltzmann transport (7 atoms, 8 bands, 294 irreducible k-points): 6 s on 4 vCPUs (AMD EPYC).", "Together these used 47 vCPU-minutes."]}}